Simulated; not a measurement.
{"formula": "SrIrO4", "space_group": "Cmc2_1", "property": "relaxed structure and formation energy", "method": {"name": "r²SCAN", "program": "our DFT code", "known_error": "On oxides and halides in our tests, it missed measured formation enthalpies by 0.07 eV per atom and volumes by 1% on average. Its competing phases and elements may have used any of our builds. Put on one zero, their energies agreed within 0.13 meV per atom in nine of ten, but about one magnetic run in fifty ended in another state."}, "notes": ["A learned potential took the relaxation's first steps, and DFT finished it. No distortion of lower symmetry was looked for, except any that an order of spins or orbitals brings, so the crystal may be unstable against one.", "The values with spin–orbit coupling rest on a further run, with no atom moved and the spins started along c. All the others leave it out. In our tests on six compounds, our DFT code and VASP differed by 0.01 eV per atom on average in the coupling's effect on the formation energy.", "The hull is built from a list of measured and predicted phases of these elements, in the same method. Most of those were relaxed by a learned potential and then loosely by DFT, which in a few left the potential's cell as it was.", "In our tests the cohesive energies of 22 transition metals missed by 0.4 eV per atom on average, and a compound carries its elements' errors in proportion.", "A label such as O1 counts that element's sites, in the structure's order.", "The formation energy is relative to fcc Sr (ferromagnetic in r²SCAN, unlike the real metal; the moments lower that metal by about 8 meV per Sr atom), fcc Ir and O₂ molecules.", "Its gap is called direct or indirect in the zone of the magnetic cell, which is twice as large as the crystal's primitive cell and folds its bands.", "Its two gaps alone don't show whether spin–orbit coupling has inverted the bands.", "With spin–orbit coupling a gap in r²SCAN is usually too narrow, unless the bands are inverted, so it needn't be nearer the real one than the gap without.", "The magnetic orders were compared without spin–orbit coupling, which is strong on Ir, and can change which is lowest.", "r²SCAN can choose the wrong magnetic order, or give one to a crystal that really has none."], "caution": "Some of these results are doubtful; see the notes after them.", "structure": {"cell": {"a": 3.831, "b": 14.413, "c": 5.753}, "sites": [["Sr", "4a", 0, 0.1548, 0], ["Ir", "4a", 0, 0.4132, 0.0528], ["O", "4a", 0, 0.0778, 0.5707], ["O", "4a", 0, 0.3035, 0.2306], ["O", "4a", 0, 0.3472, 0.782], ["O", "4a", 0, 0.4687, 0.3846]], "relaxed_in": "r²SCAN", "before_relaxation": {"source": "a calculated one from the Alexandria database", "space_group": "Cmc2_1", "cell": {"a": 3.855, "b": 14.854, "c": 5.787}, "sites": [["Sr", "4a", 0, 0.1613, 0], ["Ir", "4a", 0, 0.4152, 0.0541], ["O", "4a", 0, 0.0792, 0.5734], ["O", "4a", 0, 0.3054, 0.2308], ["O", "4a", 0, 0.35, 0.7777], ["O", "4a", 0, 0.4698, 0.3842]]}}, "values": {"formation_energy_eV_per_atom": -1.573, "energy_above_hull_meV_per_atom": 64, "cohesive_energy_eV_per_atom": 4.95, "band_gap_eV": 0.3, "gap_is_direct": false, "least_direct_gap_eV": 0.46, "density_g_per_cm3": 7.19, "volume_Å3_per_atom": 13.24, "magnetic_order": "antiferromagnetic", "kind_of_order_is_decided_in_this_method": true, "net_moment_μB_per_formula_unit": 0.0, "formation_energy_with_spin_orbit_eV_per_atom": -1.587, "band_gap_with_spin_orbit_eV": 0.14, "dimensions_of_bonding": 3, "is_polar": true, "nearest_neighbours_Å": {"Ir–O": 1.83, "Sr–O": 2.51}, "neighbours": {"Sr": "9 O (8 at 2.51 to 2.71 and 1 at 3.04 Å) [2 more O at 3.38 to 3.47 Å]", "Ir": "6 O at 1.83 to 2.07 Å [IrO₆ octahedron, uneven bonds, angles 80 to 97°]", "O1": "2 Ir at 1.92 Å (170° apart) and 1 Sr at 2.71 Å", "O2": "1 Ir at 1.88 Å and 3 Sr (1 at 2.52 and 2 at 2.54 Å)", "O3": "1 Ir at 1.83 Å and 3 Sr (2 at 2.51 and 1 at 3.04 Å)", "O4": "2 Ir at 1.96 and 2.07 Å (142° apart) and 2 Sr at 2.70 Å"}, "shortest_distances_of_other_pairs_Å": {"Sr–Ir": 3.35, "Ir–Ir": 3.81, "Sr–Sr": 3.83}, "lowest_mixture_of_other_formulas": [{"formula": "Sr4Ir6O19", "space_group": "I23", "share_of_atoms": 0.483, "formation_energy_eV_per_atom": -1.56, "structure_is_from": "Alexandria"}, {"formula": "Sr3Ir2O9", "space_group": "Cm", "share_of_atoms": 0.467, "formation_energy_eV_per_atom": -1.89, "structure_is_from": "our own calculations"}, {"formula": "O2", "space_group": "C2/m", "share_of_atoms": 0.05, "formation_energy_eV_per_atom": -0.028, "structure_is_from": "the Materials Project"}], "energy_above_that_mixture_meV_per_atom": 64}, "notes_on_the_results": {"notes": ["Through its 9 O, Sr shares faces with 2 Sr and 2 Ir, edges with 4 Sr and 1 Ir, and corners with 4 Ir. Through its 6 O, Ir shares faces with 2 Sr, an edge with 1 Sr, and corners with 4 Sr and 4 Ir (Ir–O–Ir 142 to 170°).", "Another structure of this formula, one built by analogy with a form of SrUO₄, in space group Pbcm, lies 51 meV per atom below the crystal. That structure has a formation energy of −1.624 eV per atom and 12.6 Å³ per atom, and is listed with 24 atoms in its primitive cell. On its own mesh of k-points, that structure's gap is 0.1 eV in r²SCAN (a full calculation may find another magnetic order, and a gap that differs by about 1 eV).", "Without a U, the gap in r²SCAN of a compound with moments on an open d shell can be several times too narrow."]}, "run_times": {"relaxation_and_ground_state": ["The learned potential PET-MAD, first guess at the structure, which DFT may not use (12 atoms): 14 s on 4 vCPUs (AMD EPYC).", "Our DFT code, r²SCAN single point, 5 runs (12 atoms): from 11 s (162 k-points, light settings) to 27 s (162 k-points, spin-polarised, light settings) on 4 vCPUs (AMD EPYC), summing to 99 s.", "Our DFT code, r²SCAN single point, 13 runs (spin-polarised): from 11 s (24 atoms, 100 k-points, light settings) to 64 s (24 atoms, 144 k-points) on 16 vCPUs (AMD EPYC), summing to 5.2 min.", "Our DFT code, r²SCAN relaxation, 4 runs (spin-polarised): from 33 s (24 atoms, 60 k-points, 8 steps) to 50 s (24 atoms, 64 k-points, 8 steps) on 16 vCPUs (AMD EPYC), summing to 2.8 min.", "Our DFT code, r²SCAN single point with band energies, 3 runs (24 atoms, spin-polarised): from 20 s (48 k-points, bands at 13 k-points) to 88 s (144 k-points, bands at 145 k-points) on 16 vCPUs (AMD EPYC), summing to 3.0 min.", "Our DFT code, r²SCAN+SOC single point with band energies, 2 runs (24 atoms, 48 k-points): 3.4 min (bands at 13 k-points) and 19 min (with a search for the band edges over many further k-points) on 16 vCPUs (AMD EPYC).", "Together these used 9.0 vCPU-hours."]}}